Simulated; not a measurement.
{"formula": "Y6PdSb2", "space_group": "P-62m", "property": "magnetic moments under pressure", "method": {"name": "r²SCAN+rVV10, from cells of slightly less and more volume with the shape and atoms relaxed, at 0 K", "program": "dft", "known_error": "In our tests of r²SCAN on three strongly magnetic metals, the net moment's fall with pressure was within 12% of the measured one in two of them, but three times too small in YFe₂, and in 29 crystals whose d ln m/d ln V was 1 or more, another meta-GGA found no magnetic order in half, and typically differed by a factor of two in the rest."}, "notes": ["The values leave out spin–orbit coupling.", "The remaining notes are on the crystal's structure and ground state.", "r²SCAN+rVV10 can give a metal moments that are too large, or that the real one lacks, and can choose the wrong order."], "values": {"log_moment_slope_with_log_volume": 0.4, "hydrostatic_bulk_modulus_GPa": 66.9}, "structure": {"cell": {"a": 8.314, "c": 4.117}, "sites": [["Y", "3f", 0.4068, 0, 0], ["Y", "3g", 0.7558, 0, 0.5], ["Pd", "1a", 0, 0, 0], ["Sb", "2d", "1/3", "2/3", 0.5]], "relaxed_in": "r²SCAN+rVV10", "starting_structure": "a calculated one from the Alexandria database"}, "ground_state": {"method": "r²SCAN+rVV10", "program": "dft", "energy_above_hull_meV_per_atom": 0, "magnetic_order": "ferromagnetic"}, "notes_on_the_results": {"notes": ["With 2% less and more volume (steps of 0.02 in ln V), and the shape and atoms relaxed, in the same magnetic order, the pressure changes by +1.39 and −1.29 GPa, which is a bulk modulus of 66.9 GPa. Each 1% of volume changes a by 0.31% and c by 0.39%.", "The integral of the spin density's size, which is 0.54 μB per atom, changes by −0.83% when squeezed and by +0.77% when stretched, so d ln m/d ln V is 0.40. The net moment changes by −0.046 and +0.038 μB per formula unit."]}, "run_times": {"this_property": ["r²SCAN+rVV10 relaxation in a fixed cell, 5 runs (9 atoms, 432 k-points, spin-polarised): from 26 s (2 steps) to 49 s (3 steps) on 16 vCPUs, summing to 2.9 min."]}}